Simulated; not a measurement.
{"formula": "InGa3O6", "space_group": "P-1", "property": "point defect", "of": {"defect": "Si on Ga's site", "site": ["Ga", "2i", 0.1081, 0.1729, 0.7089]}, "method": {"name": "r²SCAN supercell at one k-point, searched from several starting structures in PBEsol, corrected for its size, and set against HSE06's band edges", "program": "VASP 6.6.1, with our DFT code for the band edges and the permittivity, and pydefect 0.10.1 for the correction", "known_error": "Twenty donors' levels were 0.15 eV from measured ones on average, but the seven deeper than 0.1 eV were 0.4 off and the worst 1.4; formation energies were 0.5 eV off for Schottky and Frenkel pairs, nearly all in halides, and a like calculation of neutral oxygen vacancies was 0.8 eV off."}, "notes": ["A DX centre isn't ruled out, since the search has missed that deep state of charge −1 in other such donors. Only the nearest neighbours are listed, so longer bonds may be left out. HSE06 often makes so wide a gap too narrow, by a few tenths of an eV or, in the widest, by over 2 eV, so levels may lie further from one edge or both than is given, and one just inside the true gap may be missed. The edges' error also passes into the formation energies of charged states, and of those with a shallow or localised carrier.", "The remaining notes are on the crystal's structure and ground state.", "The gap in r²SCAN is typically 20 to 30% too narrow, by our tests."], "values": {"host_band_gap_eV": 3.76, "stable_charges": [1, 0], "transition_levels": [{"charges": "+1/0", "above_valence_band_eV": 3.73, "below_conduction_band_eV": 0.03, "kind": "shallow donor"}], "formation_energy_with_fermi_level_at_valence_band_top_eV": {"+1": -3.03, "0": 0.7}, "formation_energy_with_fermi_level_in_mid_gap_eV": -1.15, "growth_for_these_energies": {"favours_the_defect": "most", "chemical_potentials_from_elements_at_0_K_eV": {"Si": -3.0, "Ga": -0.59}, "in_equilibrium_with": ["the phases into which the crystal would decompose, in its place", "solid Ga₂O₃ from the Materials Project", "solid InO from Alexandria", "solid In₂Si₂O₇ from the Materials Project"]}}, "structure": {"cell": {"a": 6.289, "b": 6.498, "c": 6.677, "alpha": 72, "beta": 61.95, "gamma": 75.79}, "sites": [["In", "2i", 0.0768, 0.3118, 0.195], ["Ga", "2i", 0.1081, 0.1729, 0.7089], ["Ga", "2i", 0.4052, 0.8117, 0.2941], ["Ga", "2i", 0.4222, 0.6883, 0.8169], ["O", "2i", 0.0628, 0.6664, 0.0614], ["O", "2i", 0.1295, 0.9665, 0.2635], ["O", "2i", 0.2392, 0.3233, 0.4042], ["O", "2i", 0.3013, 0.6778, 0.6035], ["O", "2i", 0.3683, 0.0101, 0.7688], ["O", "2i", 0.4555, 0.3527, 0.9321]], "relaxed_in": "r²SCAN", "starting_structure": "an ordered model of a disordered alloy, made by putting other elements into a structure from the Materials Project or the Crystallography Open Database and relaxing it with the learned potential PET-OMat"}, "ground_state": {"method": "r²SCAN", "program": "our DFT code", "energy_above_hull_meV_per_atom": 12, "magnetic_order": "none"}, "notes_on_the_results": {"notes": ["Charges from +1 to −1 were calculated, in a supercell of 80 atoms whose images lie 9.7 Å apart. There, at one mean-value k-point, away from Γ, VASP relaxed ten defect structures with PBEsol, and then, with r²SCAN, the best at each charge that the defect held. A relaxation stops, often at its first step in the second functional, once it is predicted to gain under 4 meV more in the first or 8 meV in the second, and that gain is counted. One that runs out of steps may have up to 50 meV left. The size correction (after Kumagai and Oba) uses a static permittivity of 9.4 to 12.1 by axis. Of three sites it is on the one that is lowest at a charge of +1, by 0.06 and 0.72 eV in PBEsol. Its other charges were started only there, and on another site its levels may differ.", "Aligned by the mean electrostatic potential, HSE06's valence-band top lies 0.84 eV below r²SCAN's, and its conduction-band bottom 0.29 eV above r²SCAN's, whose gap is 2.63 eV with the supercell's settings. Unless it is said below, a deep level stays put while those edges move, so its depth changes by that edge's shift.", "The level (+1/0) is shallow: no deeper state of its electron was found by a search that began in PBEsol, and a hydrogen-like model with a calculated band mass of 0.25 free-electron masses binds it by roughly 0.03 eV.", "At a charge of +1, it has 4 O at 1.66 Å, where Ga had 4 O at 1.83 to 1.87 Å.", "These energies put the crystal 12 meV per atom above its competing phases of other formulas, which is within the functional's error, so it is taken as level with them, which narrows the chemical potentials' range or fixes them.", "O₂ is taken as no richer than at 1000 K and 1 bar, and all else is at 0 K. With the Fermi level less than 3.03 eV above the valence-band top its energy is below zero, so it would form until it had pushed the Fermi level back."]}, "run_times": {"this_property": ["Our DFT code, r²SCAN single point (20 atoms, 48 k-points): 10 s on 4 vCPUs (AMD EPYC).", "Our DFT code, HSE06 single point with band energies (20 atoms, 48 k-points, bands at 3 k-points): 2.9 min on 16 vCPUs (AMD EPYC).", "Our DFT code, r²SCAN single point with band energies (20 atoms, 100 k-points, bands at 4 k-points): 9 s on 16 vCPUs (AMD EPYC).", "Our DFT code, r²SCAN DFPT Γ-point phonons, permittivity and Born charges with their ground state (20 atoms, 80 k-points, 80-point k-mesh for the density and further k-points of its own for the field's response): 2.5 min on 16 vCPUs (AMD EPYC).", "pydefect, finite-size charge corrections, 9 runs: 2 to 3 s each on 4 vCPUs (AMD EPYC), summing to 23 s.", "Its runs, timed or not, include those on the perfect crystal, and any on an element, but not those behind its hull of competing phases."]}}